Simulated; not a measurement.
{"material": "AlN with Sr on 25% of the cation sites and Hf on 25% of the cation sites, stress-free", "series": ["AlN with 12 X on cation sites and 12 Hf on cation sites, in a cell of 48 formula units, stress-free: the element X changes", "AlN with 12 Sr on cation sites and 12 X on cation sites, in a cell of 48 formula units, stress-free: the element X changes", "AlN with n Sr on cation sites and n Hf on cation sites, in a cell of 48 formula units, stress-free: the number n changes"], "method": "Plane-wave PAW DFT in our DFT code, with static nuclei, in a neutral periodic cell of 48 formula units, Al24Sr12Hf12N48. Structures were searched with the learned potential PET-MAD, which also proposed the steps, and relaxed on r²SCAN+rVV10's forces at the k-point (¼, ¼, ¼). Values in r²SCAN, PBEsol and LDA are each relaxed again in that functional, on its own lattice, and HSE06's are single points on the r²SCAN+rVV10 structures. Energies, gaps and charges are taken on four k-points that include Γ, after a search for lower electronic states, which also tries spin in the main method, and in the others if the gap is narrow. A gap is between the last filled and the first empty level there, a defect's included. The smooth cutoff is centred at 570 eV, or 510 eV in HSE06. The cell's size and c/a are free, and it keeps its hexagonal or cubic shape. The cations are in one fixed quasi-random arrangement. Coordinations are Hoppe's effective ones, with their weighted bond lengths. The layered structure is the wurtzite's own cell, relaxed with each column's mean buckling held at zero, so it needn't be a minimum. Rock salt and zinc blende have a quasi-random arrangement of their own. Two cells' levels are lined up by the mean electrostatic potential at their N atoms. There is no vibrational, surface or interface energy.", "known_errors": ["The checks against measurements give mean differences, for r²SCAN+rVV10 unless another method is named. Our marks were set beforehand. A value's is in brackets, and changes between compositions or stresses have to be within 50% of their size, with 80% going the right way.", "The lattice constant a, against AlScN and GaScN films: 0.8% off on 13 values (mark 1%); the changes are 31% off; 9 of 9 go the right way. This met our marks.", "The ratio c/a, against AlScN, AlBN, GaScN and ZnMgO films: 0.9% off on 20 values (mark 1.5%); the changes are 33% off; 12 of 12 go the right way. This met our marks.", "The HSE06 gap, against AlScN, AlBN, AlYN and ZnMgO films: 12% off on 13 values (mark 10%); the changes are 39% off; 7 of 8 go the right way. This missed our marks.", "The dopant's share past which rock salt is lower than wurtzite, against where it first appears in films: 33% off on 4 values (mark 25%). This missed our marks. It's 49% against 35 to 40% in AlScN, 37% against 58% in ZnMgO, and 19% against 30% in AlCrN.", "Other dopants weren't checked, nor the effects of vacancies or strain.", "VASP's r²SCAN+rVV10 differs by 1% on 7 energies (of 339 meV per formula unit on average).", "In undoped crystals, on 33 energies (of 350 meV per formula unit on average), the differences from the RPA are 3% for r²SCAN+rVV10, 5% for r²SCAN, 9% for PBEsol, 6% for LDA and 4% for HSE06.", "A doped cell's stress-free phases are searched twice, the second time harder. So a lower form may remain.", "Another quasi-random arrangement of the dopants changed 36 energies between phases by 5% on average, and 27 meV per formula unit at most."], "changes": {"from": "AlN, stress-free", "the wurtzite phase's gap, in eV": {"r²SCAN+rVV10": -3.12, "r²SCAN": -3.09, "PBEsol": -2.67, "LDA": -3.02, "HSE06": -3.16, "methods_agree_on_the_sign": "yes"}, "the wurtzite phase's last filled and first empty levels, in eV": {"HSE06": [1.24, -1.92]}}, "phases": {"wurtzite": {"search": "PET-MAD relaxed 51 starts, of which 51 kept this phase, and r²SCAN+rVV10 refined 2.", "r²SCAN+rVV10": {"a_A": 3.451, "c_A": 5.259, "c_over_a": 1.524, "mean_u": 0.3964, "least_and_most_buckling_of_a_column_A": [0.03, 0.88], "volume_per_cation_site_A3": 27.13, "by_element": {"Al": {"coordination": 3.8, "bond_A": 1.915, "bader_charge_e": 2.48}, "Sr": {"coordination": 4.3, "bond_A": 2.494, "bader_charge_e": 1.43}, "Hf": {"coordination": 3.8, "bond_A": 2.059, "bader_charge_e": 2.27}, "N": {"coordination": 3.0, "bond_A": 1.961, "bader_charge_e": -2.16}}}, "r²SCAN": {"a_A": 3.457, "c_A": 5.283}, "PBEsol": {"a_A": 3.451, "c_A": 5.255}, "LDA": {"a_A": 3.423, "c_A": 5.198}, "gap_eV": {"r²SCAN+rVV10": 1.77, "r²SCAN": 1.81, "PBEsol": 1.44, "LDA": 1.4, "HSE06": 2.47}}, "layered hexagonal (held flat)": {"not_found": "In r²SCAN+rVV10 it distorted past our own limit of 0.40 Å rms. It ended 0.47 Å rms from that lattice's sites. That end lies at +182.6 meV per formula unit from the wurtzite phase."}, "rock salt": {"search": "PET-MAD relaxed 27 starts, of which 0 kept this phase, and r²SCAN+rVV10 refined 2.", "not_found": "In r²SCAN+rVV10 it distorted past our own limit of 0.40 Å rms. It ended 0.49 Å rms from that lattice's sites. That end lies at +152.5 meV per formula unit from the wurtzite phase."}, "zinc blende": {"search": "PET-MAD relaxed 27 starts, of which 0 kept this phase, and r²SCAN+rVV10 refined 2.", "not_found": "In r²SCAN+rVV10 it distorted past our own limit of 0.40 Å rms. It ended 0.43 Å rms from that lattice's sites. That end lies at +145.9 meV per formula unit from the wurtzite phase."}}, "r²SCAN+rVV10_structure_of_the_wurtzite_phase": {"cell_A": [[10.354, 0.0, 0.0], [0.0, 11.956, 0.0], [0.0, 0.0, 10.518]], "fractional_positions": {"Al": "0.0076 0.9977 0.9962; 0.1617 0.2363 0.9956; 0.0026 0.0210 0.4995; 0.1378 0.2652 0.5109; 0.9803 0.1796 0.7480; 0.1354 0.4077 0.7455; 0.9805 0.6496 0.2669; 0.9801 0.4954 0.5154; 0.9939 0.6533 0.7392; 0.3403 0.1846 0.2644; 0.5008 0.4265 0.2703; 0.4785 0.2750 0.4857; 0.5358 0.9200 0.2762; 0.5348 0.9071 0.7554; 0.8127 0.2562 0.9718; 0.6914 0.9947 0.4991; 0.8401 0.2445 0.5096; 0.6661 0.1663 0.7241; 0.8266 0.4144 0.7423; 0.6688 0.4943 0.0015; 0.8421 0.9010 0.2730; 0.6763 0.4931 0.5112; 0.8373 0.7359 0.5107; 0.6859 0.6538 0.7495", "Sr": "0.9653 0.1561 0.2213; 0.1590 0.3903 0.2442; 0.1815 0.9617 0.2372; 0.1481 0.9197 0.7490; 0.3723 0.0095 0.9850; 0.3652 0.0190 0.5062; 0.3260 0.1702 0.7308; 0.5125 0.3993 0.7479; 0.3173 0.4870 0.9858; 0.3231 0.6877 0.7584; 0.7235 0.0146 0.9996; 0.8421 0.7640 0.9903", "Hf": "0.9802 0.4947 0.9819; 0.1524 0.7537 0.0327; 0.1423 0.7539 0.4795; 0.5130 0.2612 0.0219; 0.5228 0.7439 0.0121; 0.3361 0.6692 0.2505; 0.3111 0.4930 0.5066; 0.5181 0.7458 0.5106; 0.6382 0.1449 0.2660; 0.8106 0.4052 0.2471; 0.6756 0.6630 0.2641; 0.8462 0.9192 0.7094", "N": "0.9550 0.9649 0.1607; 0.1894 0.1940 0.1676; 0.9970 0.1792 0.4490; 0.1329 0.4252 0.4691; 0.9772 0.0406 0.6681; 0.1195 0.2638 0.6884; 0.9868 0.1642 0.9431; 0.1184 0.3874 0.9429; 0.9576 0.5062 0.1808; 0.1437 0.7196 0.2304; 0.9739 0.6454 0.4460; 0.1431 0.9240 0.4657; 0.9827 0.4948 0.7025; 0.1232 0.7322 0.6624; 0.0339 0.6537 0.9204; 0.1640 0.9160 0.9913; 0.4287 0.0442 0.2496; 0.4907 0.2736 0.2331; 0.3083 0.2319 0.4402; 0.5121 0.4302 0.4569; 0.3730 0.9627 0.7352; 0.5263 0.2230 0.6370; 0.3401 0.2248 0.9479; 0.5244 0.4175 0.9801; 0.3526 0.5077 0.2396; 0.5167 0.7626 0.2175; 0.3326 0.6729 0.4595; 0.5513 0.9007 0.4524; 0.2943 0.4826 0.6980; 0.5486 0.7492 0.6963; 0.3333 0.6952 0.0163; 0.5601 0.8857 0.9333; 0.6915 0.9804 0.2336; 0.7672 0.2538 0.1540; 0.7076 0.1491 0.4408; 0.8259 0.4080 0.4466; 0.6739 0.0040 0.6856; 0.8239 0.2582 0.6911; 0.6580 0.1929 0.9040; 0.8130 0.4124 0.9301; 0.6563 0.4998 0.1986; 0.8385 0.7432 0.2298; 0.6810 0.6526 0.4559; 0.8474 0.9038 0.4649; 0.6967 0.5087 0.6828; 0.8387 0.7315 0.6943; 0.6604 0.6376 0.9354; 0.8978 0.9282 0.8858"}}, "run_times": ["one phase's search with PET-MAD, and its r²SCAN+rVV10 relaxations in our DFT code, 6 runs (96 atoms): 199 to 602 s each on 8 vCPUs (AMD EPYC, AMD EPYC 9755, Intel Xeon).", "one route's r²SCAN+rVV10 relaxations and elastic bands in our DFT code, with starts and steps from PET-MAD (96 atoms): 2,193 s on 8 vCPUs (AMD EPYC 9755).", "r²SCAN+rVV10 single points in our DFT code, with a search for lower electronic states and Bader charges (96 atoms): 1,527 s on 8 vCPUs (AMD EPYC 9755).", "the phases, bands and saddle relaxed again in r²SCAN, in our DFT code, with steps from PET-MAD (96 atoms): 230 s on 8 vCPUs (AMD EPYC 9755).", "r²SCAN single points in our DFT code, with a search for lower electronic states (96 atoms): 193 s on 8 vCPUs (AMD EPYC 9755).", "the phases, bands and saddle relaxed again in PBEsol, in our DFT code, with steps from PET-MAD (96 atoms): 798 s on 8 vCPUs (AMD EPYC 9755).", "PBEsol single points in our DFT code, with a search for lower electronic states (96 atoms): 46 s on 8 vCPUs (AMD EPYC 9755).", "the phases, bands and saddle relaxed again in LDA, in our DFT code, with steps from PET-MAD (96 atoms): 1,027 s on 8 vCPUs (AMD EPYC 9755).", "LDA single points in our DFT code, with a search for lower electronic states (96 atoms): 54 s on 8 vCPUs (AMD EPYC 9755).", "HSE06 single points in our DFT code, with a search for lower electronic states (96 atoms): 50 s on one H100."]}